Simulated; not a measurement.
{"formula": "TlCuNpTe3", "space_group": "Cmcm", "property": "Bader charges", "method": {"name": "r²SCAN+rVV10, with Bader's analysis of the density", "program": "our DFT code", "known_error": "In our tests on over 100 crystals, our DFT code's and VASP's mean charges of an element differed by 0.01 e in the median, and by about 0.3 e at most, in perchlorates, where our DFT code's match a calculation with all the electrons."}, "notes": ["A Bader charge is not an oxidation state: in a salt it's usually smaller, and in an alloy it also counts how the atoms share the space.", "Our own script averages the atoms' charges, and gives any maximum of the density on a bond between two like atoms of a non-metal or metalloid to those atoms.", "The values leave out spin–orbit coupling.", "The remaining notes are on the crystal's structure and ground state.", "A partly filled 5f shell has several states in r²SCAN, and a calculation can end in one that is up to 0.1 eV per atom above the lowest, with another gap and another ranking of the magnetic orders.", "The ground state's moments on neptunium are the spins alone, without the orbital moments that spin–orbit coupling brings. The real moments on neptunium, and their order, may be quite different, or they may vanish.", "With moments on an open 5f shell, the gap in r²SCAN+rVV10 was typically one to two thirds of HSE06's in our tests, both without spin–orbit coupling, which may narrow them.", "r²SCAN+rVV10 can choose the wrong magnetic order, or give one to a crystal that really has none."], "caution": "The crystal's structure or ground state is in some doubt; see the notes after the results.", "structure": {"cell": {"a": 4.29, "b": 15.106, "c": 11.3}, "sites": [["Tl", "4c", 0, 0.2486, 0.25], ["Cu", "4c", 0, 0.5332, 0.25], ["Np", "4a", 0, 0, 0], ["Te", "4c", 0, 0.9298, 0.25], ["Te", "8f", 0, 0.3643, 0.564]], "relaxed_in": "r²SCAN+rVV10", "starting_structure": "a calculated one from the Open Quantum Materials Database"}, "values": {"mean_charges_e": {"Tl": 0.53, "Cu": 0.15, "Np": 1.66, "Te": -0.78}, "mean_basin_volumes_Å3": {"Tl": 30.5, "Cu": 16.0, "Np": 21.7, "Te": 38.3}}, "ground_state": {"method": "r²SCAN+rVV10", "program": "our DFT code", "energy_above_hull_meV_per_atom": 7, "magnetic_order": "antiferromagnetic"}, "notes_on_the_results": {"notes": ["The remaining notes are on the crystal's structure and ground state.", "The ground state's band edges weren't searched for again with spin–orbit coupling, so its gap with that may be too wide."]}, "run_times": {"this_property": ["Our DFT code, r²SCAN+rVV10 single point with Bader charges (24 atoms, 60 k-points, spin-polarised): 3.4 min on 16 vCPUs (Intel Xeon)."]}}